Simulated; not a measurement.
{"property": "the formation energy and dipole of a step, from a vicinal face", "crystal": "fcc Co", "terrace": "(111)", "step": "the open step along [11-2]", "vicinal_face": "(9 13 11)", "PBEsol_sizes_ang": {"terraces' width": 13.47, "step's period": 4.24, "step's height": 2.0}, "series": ["The open step along [11-2] on fcc Co(111), by the terraces' width", "The open step along [11-2] between (111) terraces, on the (9 13 11) faces of fcc crystals, by the crystal"], "method": "Plane-wave PAW DFT in VASP 6.6.1, in r²SCAN+rVV10, PBEsol, RPBE and LDA, with the dataset Co (made for PBE), a cutoff of 400 eV and 0.3 eV of first-order Methfessel–Paxton smearing, from which the energies are extrapolated to none. In rVV10, b is 11.95. PBEsol relaxed the atoms, keeping their symmetry, until no force passed 0.007 eV/Å, with rough real-space projectors and 14 k-points in the whole zone. Each method's energy is a single point on that structure, stretched to the method's own bulk lattice, on 68 k-points in PBEsol and as dense a mesh in the others. Each slab's energy includes a small correction for the truncation of its Ewald sum. The runs began ferromagnetic, with collinear spins. There is no spin–orbit, zero-point or thermal term. No reconstruction was tried, though some real faces and edges have one.", "definitions": "A vicinal face is a regular staircase of terraces and steps, each one layer high. The step's energy is the face's energy less that of its terraces, for each period or length of step, so it includes the steps' interaction at this spacing. The terraces' part is read from a straight line through the energies of relaxed flat slabs of 4 to 13 layers, whose single points have 2025 k-points, at as many Co atoms for the area projected on the terrace. That fit, and the mean that gives the terrace's work function, weight the thicker slabs more. The dipole is the fall in the work function from the flat terrace's, times the face's area for each period of step and the vacuum's permittivity, and is positive with its positive end outward. Each slab was cut from the bulk crystal with a centre of inversion, so that its two faces are alike, and no atom is held. Lengths are in Å, and atoms are listed from the outermost in. Neighbours are those within 2.94 Å as cut. An atom's move and the mean change in its distances to them are from the slab as cut. Its d centre is the mean energy of its filled d states, relative to the Fermi level. Its moment is that within its PAW sphere.", "known_errors": "This method missed our check against 13 measured step energies, some of which are free energies at high temperature. r²SCAN+rVV10's median error was 17% (PBEsol 11%, LDA 14%, RPBE 41%), within our mark of 20%, but only 61% of clearly different pairs came in the right order, where we asked for 80%. Its eight values on Cu, Ag, Pt and Pb were all within 20%, and two on TiN(100) within 31%. On Nb(110) it was five times the measured value, whose surface probably held oxygen. Its dipoles were 28% under the measured one on Cu(111), and 76% under on Pt(111). In PBEsol tests, steps' energies on Cu(111), Cu(100), Ru(0001), Mo(110) and Ir(111) stayed within ±1.5% in slabs 16 to 24 Å thick. Al's were up to 17% higher at 18 Å than at 24 Å with a denser k-mesh and wider smearing, and their dipoles were up to 3.5 times as large, or of the other sign. From 24 to 36 Å, four of Al's then stayed within ±3%, though their dipoles still moved by 10 to 28%. One on Ir(110) varied by ±9% from 18 to 30 Å, one on Pb(100) by ±10% from 18 to 24 Å, and one on Pb(111) by ±13% from 18 to 36 Å. On wide terraces of Cu and Ag, a k-mesh 1.7 times as dense each way moved them by 1 to 3%. Relaxing in each method moved those on Cu, Ru, Mo and TiN(100) by at most 0.5%. None of 13 steps found a lower structure when shaken in a cell twice as long. For cobalt, r²SCAN+rVV10 may be unreliable. Unlike PBEsol, RPBE and the LDA, it puts the fcc crystal below the hcp one in our runs, and its energies of steps on fcc Co(100) are 53 to 71% above PBEsol's.", "step_energy_meV_per_period": {"r²SCAN+rVV10": 810, "PBEsol": 957, "RPBE": 768, "LDA": 1023}, "step_energy_meV_per_ang": {"r²SCAN+rVV10": 188.8, "PBEsol": 225.6, "RPBE": 176.6, "LDA": 243.8}, "agreement": "The methods agree on its sign, and their range is 29% of their mean.", "changes_in_PBEsol's_energy_per_period_in_numerical_checks": {"a slab about 13 Å thick in place of 18": "-4 meV (0%)", "a k-mesh about 1.25 times as coarse each way": "+7 meV (1%)", "the two flat slabs of the nearest thicknesses in place of the line through all": "-11 meV (1%)"}, "vicinal_face's_surface_energy_J_per_m2": {"r²SCAN+rVV10": 2.888, "PBEsol": 2.694, "RPBE": 2.019, "LDA": 2.943}, "vicinal_face's_work_function_eV": {"r²SCAN+rVV10": 4.94, "PBEsol": 4.89, "RPBE": 4.56}, "step_dipole_debye_per_period": {"r²SCAN+rVV10": 0.389, "PBEsol": 0.428, "RPBE": 0.409}, "left_out": "That work function and the dipole aren't given in LDA, where the runs met their tolerance on the energy before the densities had settled enough for those.", "change_in_PBEsol's_dipole_on_the_thinner_slab": "-0.009 debye (2%)", "in_PBEsol": {"missing_neighbours_per_period_beyond_the_terraces'": 4.0, "estimate_from_the_terrace's_energy_and_square_roots_of_neighbour_counts_meV_per_period": 1212, "fall_in_the_step's_energy_by_relaxation_meV_per_period": 65, "slab": {"face": "(9 13 11)", "atoms": {"Co": 99}, "thickness_in_the_terrace's_layers": 9.0, "cell_ang": [[4.24, 0.0, 0.0], [0.707, 13.613, 0.0], [0.0, 0.0, 29.6]], "upper_face's_atoms_that_lack_neighbours": ["Co at 3.55 4.78 23.48; 6 neighbours; moved by +0.02 -0.10 -0.12; bonds -2.9%; d centre -2.05 eV; 1.88 μB", "Co at 1.43 3.65 23.34; 8 neighbours; moved by +0.02 -0.02 -0.09; bonds -1.6%; d centre -2.03 eV; 1.74 μB", "Co at 3.54 2.43 23.17; 9 neighbours; moved by +0.01 -0.02 -0.08; bonds -1.3%; d centre -2.10 eV; 1.69 μB", "Co at 1.42 1.25 23.01; 9 neighbours; moved by +0.00 +0.00 -0.06; bonds -0.9%; d centre -2.08 eV; 1.70 μB", "Co at 3.54 0.03 22.84; 9 neighbours; moved by +0.00 +0.00 -0.05; bonds -0.9%; d centre -2.07 eV; 1.70 μB", "Co at 2.12 12.45 22.67; 9 neighbours; moved by +0.00 +0.01 -0.04; bonds -0.8%; d centre -2.07 eV; 1.71 μB", "Co at 4.24 11.23 22.50; 9 neighbours; moved by +0.00 +0.00 -0.03; bonds -0.7%; d centre -2.06 eV; 1.70 μB", "Co at 2.12 10.03 22.32; 9 neighbours; moved by +0.00 +0.01 -0.03; bonds -0.7%; d centre -2.06 eV; 1.71 μB", "Co at 4.24 8.81 22.14; 9 neighbours; moved by +0.00 +0.00 -0.03; bonds -0.7%; d centre -2.07 eV; 1.71 μB", "Co at 2.12 7.60 21.98; 9 neighbours; moved by +0.00 +0.01 -0.01; bonds -0.7%; d centre -2.09 eV; 1.73 μB", "Co at 4.24 6.39 21.83; 10 neighbours; moved by +0.00 +0.01 +0.02; bonds -0.2%; d centre -2.13 eV; 1.67 μB", "Co at 2.11 5.20 21.68; 11 neighbours; moved by -0.01 +0.02 +0.05; bonds -0.2%; d centre -2.26 eV; 1.65 μB"]}}, "terrace's_surface_energy_J_per_m2": {"r²SCAN+rVV10": 2.698, "PBEsol": 2.455, "RPBE": 1.836, "LDA": 2.682}, "terrace's_work_function_eV": {"r²SCAN+rVV10": 5.19, "PBEsol": 5.17, "RPBE": 4.81, "LDA": 5.44}, "bulk_lattices_ang": {"r²SCAN+rVV10": {"a": 3.503}, "PBEsol": {"a": 3.462}, "RPBE": {"a": 3.552}, "LDA": {"a": 3.426}}, "bulk_moments_muB": {"r²SCAN+rVV10": 1.88, "PBEsol": 1.62, "RPBE": 1.7, "LDA": 1.53}, "run_times": ["r²SCAN+rVV10 fit of a bulk lattice, in VASP (1 atoms): 258 s on 16 vCPUs (AMD EPYC).", "PBEsol fit of a bulk lattice, in VASP (1 atoms): 46 s on 16 vCPUs (Intel Xeon).", "RPBE fit of a bulk lattice, in VASP (1 atoms): 104 s on 16 vCPUs (AMD EPYC).", "LDA fit of a bulk lattice, in VASP (1 atoms): 99 s on 16 vCPUs (AMD EPYC).", "PBEsol relaxation of a slab, in VASP, which ended unfinished (99 atoms): 7,366 s on 32 vCPUs (Intel Xeon).", "PBEsol relaxation of a slab, in VASP, 2 runs (72 to 99 atoms): 5,890 to 6,860 s each on 32 vCPUs (AMD EPYC).", "r²SCAN+rVV10 single point of a slab, in VASP (99 atoms): 78,381 s on 32 vCPUs (AMD EPYC).", "PBEsol relaxation of a slab, in VASP, 10 runs (4 to 13 atoms): 166 to 1,225 s each on 16 vCPUs (AMD EPYC, Intel Xeon).", "r²SCAN+rVV10 single point of a slab, in VASP, 12 runs (4 to 13 atoms): 410 to 7,332 s each on 16 vCPUs (AMD EPYC, Intel Xeon).", "PBEsol single point of a slab, in VASP, 3 runs (72 to 99 atoms): 19,031 to 45,260 s each on 32 vCPUs (AMD EPYC, Intel Xeon).", "PBEsol single point of a slab, in VASP, 12 runs (4 to 13 atoms): 155 to 1,333 s each on 16 vCPUs (AMD EPYC, Intel Xeon).", "RPBE single point of a slab, in VASP (99 atoms): 36,858 s on 32 vCPUs (Intel Xeon).", "RPBE single point of a slab, in VASP, 11 runs (4 to 13 atoms): 95 to 1,761 s each on 16 vCPUs (AMD EPYC, Intel Xeon).", "LDA single point of a slab, in VASP (99 atoms): 35,086 s on 32 vCPUs (AMD EPYC).", "LDA single point of a slab, in VASP, 13 runs (4 to 13 atoms): 125 to 2,178 s each on 16 vCPUs (AMD EPYC, Intel Xeon)."]}